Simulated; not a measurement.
{"formula": "TaFeRuGa", "space_group": "F-43m", "property": "Mössbauer parameters", "of": {"nucleus": "57Fe"}, "method": {"name": "r²SCAN", "program": "dft", "known_error": "In our tests its isomer shifts missed 37 measured ones by 0.07 mm/s on average, and its splittings were typically a quarter off, but far more in FeSi, FeP and FeSe and where d orbitals are nearly degenerate."}, "notes": ["The parameters are for atoms at rest. Velocities are for the γ ray of 14.41 keV.", "The isomer shift is against α-iron, at room temperature, from the density at the nucleus by a straight line that is fitted to the measured shifts of 37 sites.", "The values leave out spin–orbit coupling.", "The remaining notes are on the crystal's structure and ground state.", "r²SCAN puts the magnetic metals Cr, Fe and Co too low in energy beside many of their compounds, so one that has been made can seem unstable, most of all where that element is among its competing phases.", "In an intermetallic compound, boride, carbide or silicide of a transition metal, the gap in r²SCAN can be too wide as well as too narrow."], "values": {"sites": {"Fe": {"isomer_shift_mm_per_s": 0.31, "quadrupole_splitting_mm_per_s": 0}}}, "structure": {"cell": {"a": 6.025}, "sites": [["Ta", "4a", 0, 0, 0], ["Fe", "4c", 0.25, 0.25, 0.25], ["Ru", "4d", 0.75, 0.75, 0.75], ["Ga", "4b", 0.5, 0.5, 0.5]], "relaxed_in": "r²SCAN", "starting_structure": "a calculated one from the Open Quantum Materials Database"}, "ground_state": {"method": "r²SCAN", "program": "dft", "energy_above_hull_meV_per_atom": 66, "magnetic_order": "none"}, "notes_on_the_results": {"notes": ["By Löwdin's projections, Fe's d orbitals hold 7.01 electrons. These counts move charge from anions to cations, so they compare only between sites with like neighbours, and to about 0.03 electron."]}, "run_times": {"this_property": ["r²SCAN single point with electric field gradients (4 atoms, 9×9×9 k-mesh): 5 s on 4 vCPUs (AMD EPYC).", "r²SCAN single point (4 atoms, 9×9×9 k-mesh): 6 s on 4 vCPUs (AMD EPYC).", "Together these used 44 vCPU-seconds."]}}